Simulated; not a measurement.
{"formula": "Rb2KTl3F6", "space_group": "C2/m", "property": "Bader charges", "method": {"name": "r²SCAN, with Bader's analysis of the density", "program": "our DFT code", "known_error": "In our tests on over 100 crystals, our DFT code's and VASP's mean charges of an element differed by 0.01 e in the median, and by about 0.3 e at most, in perchlorates, where our DFT code's match a calculation with all the electrons."}, "notes": ["A Bader charge is not an oxidation state: in a salt it's usually smaller, and in an alloy it also counts how the atoms share the space.", "Our own script averages the atoms' charges, and gives any maximum of the density on a bond between two like atoms of a non-metal or metalloid to those atoms.", "The values leave out spin–orbit coupling.", "The remaining notes are on the crystal's structure and ground state.", "Without spin–orbit coupling, the gap in r²SCAN of a halide of Tl or Pb is typically about 10% too narrow.", "With spin–orbit coupling a gap in r²SCAN is usually too narrow, so it needn't be nearer the real one than the gap without."], "values": {"mean_charges_e": {"Rb": 0.88, "K": 0.88, "Tl": 0.82, "F": -0.85}, "mean_basin_volumes_Å3": {"Rb": 25.4, "K": 19.4, "Tl": 29.2, "F": 16.6}}, "structure": {"cell": {"a": 17.201, "b": 3.9, "c": 7.888, "beta": 103.61}, "sites": [["Rb", "4i", 0.333, 0, 0.6738], ["K", "2a", 0, 0, 0], ["Tl", "2c", 0, 0, 0.5], ["Tl", "4i", 0.3372, 0, 0.1651], ["F", "4i", 0.1548, 0, 0.0693], ["F", "4i", 0.1638, 0, 0.575], ["F", "4i", 0.496, 0, 0.2361]], "relaxed_in": "r²SCAN", "starting_structure": "a calculated one from the Alexandria database"}, "ground_state": {"method": "r²SCAN", "program": "our DFT code", "energy_above_hull_meV_per_atom": 29, "magnetic_order": "none"}, "run_times": {"this_property": ["Our DFT code, r²SCAN single point with Bader charges (12 atoms, 160 k-points): 24 s on 4 vCPUs (Intel Xeon)."]}}